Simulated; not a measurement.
{"formula": "Cu2HfTe2Se", "space_group": "C2/m", "property": "band gap under pressure", "method": {"name": "r²SCAN, from cells of slightly less and more volume with the shape and atoms relaxed, at 0 K", "program": "dft", "known_error": "In our tests of r²SCAN on nine mostly stiff crystals without moments, the gap's dE/d ln V was on average 1.0 eV from the measured one and its dE/dP 7 meV per GPa, though a soft crystal's error per GPa can be many times that."}, "notes": ["The slopes leave out spin–orbit coupling, which can change them.", "The remaining notes are on the crystal's structure and ground state.", "r²SCAN puts Cu's and Ag's filled d levels too high, so such a compound's gap is typically 0.6 to 1.1 eV too narrow, and can close."], "structure": {"cell": {"a": 19.885, "b": 4.021, "c": 7.238, "beta": 98.39}, "sites": [["Cu", "4i", 0.0451, 0, 0.1569], ["Cu", "4i", 0.287, 0, 0.5761], ["Hf", "4i", 0.3579, 0, 0.9488], ["Te", "4i", 0.2498, 0, 0.2166], ["Te", "4i", 0.419, 0, 0.6294], ["Se", "4i", 0.083, 0, 0.854]], "relaxed_in": "r²SCAN", "starting_structure": "a calculated one from the Open Quantum Materials Database"}, "values": {"gap_slope_with_pressure_meV_per_GPa": -58.3, "gap_slope_with_log_volume_eV": 2.7, "least_direct_gap_slope_with_log_volume_eV": 2.02, "hydrostatic_bulk_modulus_GPa": 46.3}, "ground_state": {"method": "r²SCAN", "program": "dft", "energy_above_hull_meV_per_atom": 14, "band_gap_eV": 0.48, "band_gap_with_spin_orbit_eV": 0.39, "magnetic_order": "none"}, "notes_on_the_results": {"notes": ["With 2% less and more volume (steps of 0.02 in ln V), and the shape and atoms relaxed, the pressure changes by +0.98 and −0.87 GPa, which is a bulk modulus of 46.3 GPa. Each 1% of volume changes a by 0.31%, b by 0.23% and c by 0.50%, and the angles too.", "The r²SCAN gap changes by −54 meV when squeezed and by +54 meV when stretched, so dE/d ln V is 2.70 eV and dE/dP is −58.3 meV per GPa.", "The least direct gap changes by −40 meV when squeezed and by +41 meV when stretched, so its dE/d ln V is 2.02 eV and its dE/dP is −43.5 meV per GPa."]}, "run_times": {"this_property": ["r²SCAN relaxation in a fixed cell, 7 runs (12 atoms, 135 k-points): from 18 s to 34 s (both of those: 5 steps) on 16 vCPUs, summing to 3.2 min.", "r²SCAN single point with band energies, 3 runs (12 atoms, bands at 45 k-points): from 12 s (96 k-points) to 15 s (100 k-points) on 16 vCPUs (Intel Xeon), summing to 40 s.", "Together these used 62 vCPU-minutes."]}}